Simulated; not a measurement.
{"title": "Selective deposition: a molecule's loss from a full layer of benzaldehyde on bare W(110), by H₂ [hydrogen]", "notation": "A star marks what is bound to the surface. Where an atom or a bond is called the face's, it may be the layer's.", "scope": "Only a few sorts of loss were searched, and “the by-product” is whatever leaves the layer. The co-reactant has to react within the layer. Any that splits elsewhere on the metal and diffuses in is left out. No other isomer of what leaves was searched.", "series": [{"series": "Selective deposition: a molecule's loss from a layer of benzaldehyde on each surface, by H₂ [hydrogen]", "what_changes": "the surface"}, {"series": "Selective deposition: a molecule's loss from a layer of each inhibitor on bare W(110), by H₂ [hydrogen]", "what_changes": "the inhibitor"}, {"series": "Selective deposition: a molecule's loss from a layer of benzaldehyde on bare W(110), by each co-reactant", "what_changes": "the co-reactant"}], "method": {"slab": "The slab was cut from the bulk crystal, with 4 atomic layers. The lowest 2 are held at the bulk's places. Its pattern was then repeated in a wider cell. It carries a layer of C₇H₅O from benzaldehyde, held by O–W and C–W bonds (benzaldehyde → C₇H₅O* + ½ H₂), with 3 in the cell, or 2.0 per nm². Learned potentials proposed that packing, and it's full by our own criterion. For each sort of loss up to three molecules were tried, from the half that the potential finds better held (or the nearest pairs, for a disulfide), and the easiest is given. A weaker one may go sooner, and the last ones later. For this record DFT relaxed all but the 42 held atoms of the slab's 123 (W₈₄C₂₁H₁₅O₃), in a periodic cell of 12.94 by 12.94 Å at 118° (1.48 nm²) that is 25 Å high.", "dft": "Plane-wave PAW DFT, with a cutoff of 540 eV (around which the plane waves fade out), a 2×2 mesh of k-points shifted from Γ by 0.5 and 0.5 of a step, Gaussian smearing of 0.2 eV and a dipole correction. Each gas is one molecule in a box, at the same cutoff. Structures were converged on r²SCAN+rVV10's own forces, to 0.03 eV/Å unless a doubt says otherwise, by our optimiser, in which a learned potential only chooses the next point. Each energy is then a single point with a search for lower electronic states, magnetic ones included. The values in optB88-vdW, rev-vdW-DF2 and RPBE are such single points on r²SCAN+rVV10's structures, and not those methods' own minima or saddles. RPBE has no dispersion term, so can put a state that dispersion binds, as it does a large adsorbed molecule, far too high.", "search_for_poses": "The bound state is the lowest unreacted one that the searches for reactions met, so only places near the reacting sites were tried.", "search_for_reactions": "The sorts of reaction were chosen by rule, from the molecule's groups and the face's sites. Each was searched with the potential PET-MAD (PET-MAD-S 1.6, learned from r²SCAN without spin), with D3(BJ) added, from many docked starts at a few sites of each kind, by climbing from half-made bonds and by driving them. DFT followed the likeliest paths of the likeliest sorts, going by their tops and by how firmly their products are held. A product is its own path's, and a lower one may lie at another site. A saddle has a negative curvature in DFT, and was followed down on both sides. No barrier was searched for between the gas, the bound state and a path's own start. A lower path, or another reaction altogether, may exist.", "warnings": "The optimiser's points go through the program's interface for dynamics, which can warn of a trajectory's energy whenever the search jumps to an unrelated structure. A real change of electronic state at a given structure shows against its single point, and is then listed as a doubt.", "states": "All of these are r²SCAN+rVV10's, unless a key names another method. An atom's number is its place in the cell, and a bonded neighbour is any atom within about 1.3 times the sum of the covalent radii, which at a saddle can be a mere contact. Energies count from the surface before the step, with any arriving gas far away. An imaginary wavenumber is from DFT's curvature along a direction that the optimiser's model gave, so its size is a lower limit. Where a molecule has no bound empty level, its LUMO is a state of its box. The dipole is the whole cell's, and is positive where its positive end is on top. Lists of vibrations hold the other atoms still, and so can give a smaller imaginary one. Positions are those of the molecule and the atoms that hold it, with the vacuum along +z."}, "known_errors": ["This method's transition states missed our check against measurements: r²SCAN+rVV10 put 18 of 19, mostly of small molecules on silicon and metals, lower against the gas than experiments do, and was off by 0.38 eV on average (76% of their mean size, or 3.7 decades in a rate at 250 °C), and rev-vdW-DF2 by 0.30 eV (59%). A second check judged r²SCAN+rVV10's mean errors by pass marks that we fixed beforehand. Its measurements are mostly of small molecules, and its desorptions mostly of weakly bound ones, near 200 K. The 55 free-energy barriers to desorption from metals were 22% off, mostly too high, which passes, but is no better than guessing one value for all (rev-vdW-DF2 was 30% off, mostly too low, and misses). Without Au and Ag r²SCAN+rVV10's error is 32%, which would miss. The 31 on bare oxides and graphite were 18% off, which passes (rev-vdW-DF2 was 29% off, and misses). The 20 prefactors of desorption were 1.5 decades off, mostly too high, which only just passes, but is no better than guessing one value for all. The 16 free-energy barriers to a first reaction on metals were 26% off, mostly too low, which misses (rev-vdW-DF2 was 26% off, mostly too low, and misses). The 14 free-energy barriers to a layer's decomposition on metals were 51% off, mostly too high, which misses, and is no better than guessing one value for all (rev-vdW-DF2 was 50% off, and misses). The worst was four times too high, in a perfect layer that left its fragments no free site, and 3 more layers gave no value. The 10 chances that a precursor reacts at a collision were 4.2 decades off, too high in 8, which misses, and is no better than guessing one value for all (rev-vdW-DF2 was 4.0 decades off, too high in 8, and misses). About half of those references are our estimates from the dose that saturates a face, whereas the calculation is for its best site. The 12 chances that H₂ or CH₄ reacts at a collision with a metal were 1.6 decades off, too high in 12, which passes (rev-vdW-DF2 was 1.0 decades off, too high in 10, and passes). The 43 full layers' densities were 27% off, which misses. On metals the outcome was right for 42 of 43 molecules that react on heating, and 18 of 27 that leave whole, which misses. Another 5 of its slowest cases hadn't ended. No rate was checked for a precursor of Mo, Ru or Hf, on a native oxide, or for any precursor on a layer.", "Outside the rates, energies are electronic ones, extrapolated to no smearing, with no zero-point, thermal or entropy terms and no spin–orbit coupling. They hold for this slab and coverage, and the slab's size wasn't varied for this case.", "The layer is one small, perfect patch, and its neighbours' rearranging adds noise to every energy. A molecule beside a gap, a step or an earlier loss may go much sooner. One that has made further bonds to the face or to its neighbours, which this layer leaves out, may go much later.", "These are calculated steps on ideal slabs, and no forecast of whether or where a film grows, even where the methods agree. A rule that we built on such steps called 22 of 50 published cases of selective deposition rightly (44%), where always saying “no selectivity” gets 25."], "doubts": ["Some of these results are doubtful; see the notes after them."], "binding": {"value": {"quantity": "adsorption energy, which is negative where it binds. With its sign turned it's the barrier to desorption, if none lies in the way of adsorption", "eV": {"r²SCAN+rVV10": -0.13, "optB88-vdW": 0.0, "rev-vdW-DF2": -0.05, "RPBE": 0.12}, "agreement": "The slab's 3 methods with dispersion span 0.13 eV, or 100% of r²SCAN+rVV10's value. RPBE, without dispersion, has the opposite sign to r²SCAN+rVV10."}, "held_by": "no bond or hydrogen bond, going by distances", "shortest_distances_Å": {"its H to the face's O": 2.73}, "states": {"the surface alone": {"bonded_neighbours_Å": {"O85": "C86 1.38, W66 1.99", "C86": "O85 1.38, C87 1.48, W78 2.15, W83 2.36, W66 2.50"}, "bader_charges_e": {"O85": -1.12, "C86": 0.05}, "work_function_eV": 3.84, "dipole_e_Å": 0.99}, "the free molecule": {"bonded_neighbours_Å": {"H124": "H125 0.74"}, "bader_charges_e": {"H124": 0.0}, "homo_lumo_gap_eV": {"r²SCAN+rVV10": 10.91}}, "the bound molecule": {"bonded_neighbours_Å": {"O85": "C86 1.38, W66 1.98", "C86": "O85 1.38, C87 1.48, W78 2.15, W83 2.37, W66 2.48", "H124": "H125 0.75"}, "bader_charges_e": {"O85": -1.12, "C86": 0.04, "H124": 0.03, "sum over the atoms from the gas": -0.01}, "work_function_eV": 3.8, "dipole_e_Å": 1.02}}, "vibrations": {"method": "r²SCAN+rVV10, harmonic, with imaginary wavenumbers written as negative", "moving_atoms": "H2", "zero_point_energy_less_the_reactants_eV": 0.05, "wavenumbers_per_cm": [4350, 284, 245, 170, 152, 105]}, "positions_Å": "W66 -0.60 8.21 12.75; W78 -3.13 7.06 12.68; W83 -3.29 9.81 12.61; O85 -1.19 8.36 14.64; C86 -2.53 8.34 14.30; C87 -3.27 9.55 14.74; H124 -1.71 6.11 16.08; H125 -1.82 5.82 16.76"}, "reactions": [{"sort": "the group's replacement by the co-reactant", "equation": "C₇H₅O* + H₂ → benzaldehyde + H* (path 1 of 2)", "reacting_bonds": {"where_the_path's_search_began": "at a W atom bonded to one C and ten W, for the first molecule that was tried", "bonds_to_form": ["H125–C112"], "bonds_to_break": ["H124–H125"], "pairs_that_the_search_drew_together": ["H124–W75"], "bonds_free_to_break_or_stay": ["O111–W71", "O111–W72", "C112–W72", "C112–W75", "C112–W76", "C113–W72", "C113–W76", "C114–W76", "C115–W77", "C116–W73", "C116–W77", "C117–W73", "C118–W72", "C118–W73"]}, "outcome": "Two saddles were found on the path.", "values": [{"quantity": "barrier, from the bound molecule to the highest saddle", "eV": {"r²SCAN+rVV10": 0.68, "optB88-vdW": 0.76, "rev-vdW-DF2": 0.7, "RPBE": 0.89}, "agreement": "The slab's 3 methods with dispersion span 0.08 eV, or 12% of r²SCAN+rVV10's value."}, {"quantity": "energy of the highest saddle, from the reactants apart", "eV": {"r²SCAN+rVV10": 0.56, "optB88-vdW": 0.76, "rev-vdW-DF2": 0.66, "RPBE": 1.02}, "agreement": "The slab's 3 methods with dispersion agree on the sign, and span 0.20 eV, or 36% of r²SCAN+rVV10's value. RPBE, without dispersion, has the same sign as r²SCAN+rVV10."}, {"quantity": "largest rise to a saddle on the path itself, between the two states that give it in r²SCAN+rVV10", "definition": "The energy of saddle 2 less that of intermediate 1. It's the path's largest rise from a minimum to a later saddle.", "eV": {"r²SCAN+rVV10": 1.09, "optB88-vdW": 0.99, "rev-vdW-DF2": 0.99, "RPBE": 0.97}, "agreement": "The slab's 3 methods with dispersion span 0.10 eV, or 9% of r²SCAN+rVV10's value."}, {"quantity": "reaction energy with all the products on the surface, from the reactants apart", "eV": {"r²SCAN+rVV10": -0.75, "optB88-vdW": -0.39, "rev-vdW-DF2": -0.51, "RPBE": -0.22}, "agreement": "The slab's 3 methods with dispersion agree on the sign, and span 0.36 eV, or 48% of r²SCAN+rVV10's value. RPBE, without dispersion, has the same sign as r²SCAN+rVV10."}, {"quantity": "reaction energy with the by-product in the gas, from the reactants apart", "eV": {"r²SCAN+rVV10": 3.06, "optB88-vdW": 2.71, "rev-vdW-DF2": 2.86, "RPBE": 0.73}, "agreement": "The slab's 3 methods with dispersion agree on the sign, and span 0.35 eV, or 11% of r²SCAN+rVV10's value. RPBE, without dispersion, has the same sign as r²SCAN+rVV10."}, {"quantity": "desorption energy of the by-product, which includes the surface's relaxation afterwards, with no barrier searched for", "eV": {"r²SCAN+rVV10": 3.82, "optB88-vdW": 3.1, "rev-vdW-DF2": 3.37, "RPBE": 0.95}, "agreement": "The slab's 3 methods with dispersion agree on the sign, and span 0.72 eV, or 19% of r²SCAN+rVV10's value. RPBE, without dispersion, has the same sign as r²SCAN+rVV10."}], "states": [{"state": "the path's start", "is": "a minimum", "energy_eV": -0.08, "lengths_Å": {"H125–C112": 4.19, "H124–H125": 0.74, "H124–W75": 4.19, "O111–W71": 2.11, "O111–W72": 2.27, "C112–W72": 2.3, "C112–W75": 2.16, "C112–W76": 2.92, "C113–W72": 2.44, "C113–W76": 2.53, "C114–W76": 2.2, "C115–W77": 2.48, "C116–W73": 2.58, "C116–W77": 2.45, "C117–W73": 2.24, "C118–W72": 2.39, "C118–W73": 2.65}, "bonded_neighbours_Å": {"W71": "O111 2.11, 10 W at 2.60 to 3.22", "W72": "O111 2.27, C112 2.30, C118 2.39, C113 2.44, 10 W at 2.72 to 3.19", "W73": "C117 2.24, C116 2.58, C118 2.65, 10 W at 2.72 to 3.22", "W75": "C112 2.16, 10 W at 2.70 to 3.18", "W76": "C114 2.20, C113 2.53, C115 2.59, 10 W at 2.61 to 3.22", "W77": "C116 2.45, C115 2.48, 10 W at 2.70 to 3.21", "O111": "C112 1.39, W71 2.11, W72 2.27", "C112": "O111 1.39, C113 1.46, W75 2.16, W72 2.30", "C113": "C114 1.45, C118 1.46, C112 1.46, W72 2.44, W76 2.53", "C114": "H119 1.08, C115 1.44, C113 1.45, W76 2.20", "C115": "H120 1.08, C114 1.44, C116 1.45, W77 2.48, W76 2.59", "C116": "H121 1.08, C117 1.45, C115 1.45, W77 2.45, W73 2.58", "C117": "H122 1.08, C118 1.44, C116 1.45, W73 2.24", "C118": "H123 1.08, C117 1.44, C113 1.46, W72 2.39, W73 2.65", "H124": "H125 0.74", "H125": "H124 0.74"}, "bader_charges_e": {"W71": 0.36, "W72": 0.42, "W73": 0.28, "W75": 0.28, "W76": 0.32, "W77": 0.17, "O111": -1.15, "C112": 0.02, "C113": -0.18, "C114": -0.21, "C115": -0.21, "C116": -0.23, "C117": -0.2, "C118": -0.22, "H124": 0.0, "H125": 0.0, "sum over the atoms from the gas": 0.0}, "work_function_eV": 3.78, "dipole_e_Å": 1.03, "other_bonds_since_the_reactants": "W76–C115 formed"}, {"state": "saddle 1", "is": "a saddle", "energy_eV": 0.56, "lengths_Å": {"H125–C112": 2.34, "H124–H125": 0.78, "H124–W75": 2.23, "O111–W71": 2.12, "O111–W72": 2.26, "C112–W72": 2.21, "C112–W75": 2.19, "C112–W76": 2.89, "C113–W72": 2.42, "C113–W76": 2.53, "C114–W76": 2.2, "C115–W77": 2.48, "C116–W73": 2.59, "C116–W77": 2.44, "C117–W73": 2.24, "C118–W72": 2.41, "C118–W73": 2.6}, "angles_deg": {"H124–H125–C112": 122, "W72–C112–H125": 158, "W75–C112–H125": 62, "W76–C112–H125": 100}, "imaginary_wavenumber_per_cm": 580, "bonded_neighbours_Å": {"W71": "O111 2.12, 10 W at 2.60 to 3.24", "W72": "C112 2.21, C118 2.41, C113 2.42, O111 2.26, 10 W at 2.71 to 3.25", "W73": "C117 2.24, C116 2.59, C118 2.60, 10 W at 2.71 to 3.23", "W75": "C112 2.19, 10 W at 2.73 to 3.25", "W76": "C114 2.20, C113 2.53, C115 2.59, 10 W at 2.61 to 3.23", "W77": "C116 2.44, C115 2.48, 10 W at 2.69 to 3.21", "O111": "C112 1.38, W71 2.12, W72 2.26", "C112": "O111 1.38, C113 1.45, W75 2.19, W72 2.21", "C113": "C114 1.45, C112 1.45, C118 1.46, W72 2.42, W76 2.53", "C114": "H119 1.08, C115 1.44, C113 1.45, W76 2.20", "C115": "H120 1.08, C114 1.44, C116 1.45, W77 2.48, W76 2.59", "C116": "H121 1.08, C117 1.45, C115 1.45, W77 2.44, W73 2.59", "C117": "H122 1.08, C118 1.44, C116 1.45, W73 2.24", "C118": "H123 1.08, C117 1.44, C113 1.46, W72 2.41, W73 2.60", "H124": "H125 0.78", "H125": "H124 0.78"}, "bader_charges_e": {"W71": 0.36, "W72": 0.43, "W73": 0.28, "W75": 0.33, "W76": 0.34, "W77": 0.17, "O111": -1.15, "C112": 0.02, "C113": -0.17, "C114": -0.21, "C115": -0.21, "C116": -0.23, "C117": -0.2, "C118": -0.23, "H124": -0.04, "H125": -0.04}, "work_function_eV": 3.74, "dipole_e_Å": 1.07}, {"state": "intermediate 1", "is": "a minimum", "energy_eV": -1.29, "lengths_Å": {"H125–C112": 2.48, "H124–H125": 2.68, "H124–W75": 2.02, "O111–W71": 2.13, "O111–W72": 2.27, "C112–W72": 2.26, "C112–W75": 2.16, "C112–W76": 2.95, "C113–W72": 2.42, "C113–W76": 2.55, "C114–W76": 2.2, "C115–W77": 2.48, "C116–W73": 2.55, "C116–W77": 2.48, "C117–W73": 2.24, "C118–W72": 2.4, "C118–W73": 2.65}, "bonded_neighbours_Å": {"W71": "O111 2.13, 10 W at 2.60 to 3.23", "W72": "C112 2.26, C118 2.40, C113 2.42, O111 2.27, 10 W at 2.73 to 3.19", "W73": "C117 2.24, C116 2.55, C118 2.65, 10 W at 2.73 to 3.21", "W75": "H125 1.85, H124 2.02, C112 2.16, 10 W at 2.69 to 3.25", "W76": "H125 2.03, C114 2.20, C113 2.55, C115 2.60, 10 W at 2.62 to 3.23", "W77": "C115 2.48, C116 2.48, 10 W at 2.68 to 3.23", "O111": "C112 1.38, W71 2.13, W72 2.27", "C112": "O111 1.38, C113 1.47, W75 2.16, W72 2.26", "C113": "C114 1.45, C118 1.46, C112 1.47, W72 2.42, W76 2.55", "C114": "H119 1.08, C115 1.44, C113 1.45, W76 2.20", "C115": "H120 1.08, C114 1.44, C116 1.45, W77 2.48, W76 2.60", "C116": "H121 1.08, C117 1.45, C115 1.45, W77 2.48, W73 2.55", "C117": "H122 1.08, C118 1.44, C116 1.45, W73 2.24", "C118": "H123 1.08, C117 1.44, C113 1.46, W72 2.40, W73 2.65", "H124": "W70 1.88, W75 2.02, W79 2.05", "H125": "W75 1.85, W80 1.90, W76 2.03"}, "bader_charges_e": {"W71": 0.36, "W72": 0.43, "W73": 0.28, "W75": 0.56, "W76": 0.42, "W77": 0.15, "O111": -1.15, "C112": 0.06, "C113": -0.18, "C114": -0.2, "C115": -0.2, "C116": -0.23, "C117": -0.2, "C118": -0.22, "H124": -0.47, "H125": -0.44}, "work_function_eV": 3.75, "dipole_e_Å": 1.06, "other_bonds_since_the_reactants": "W70–H124, W75–H125, W76–C115, W76–H125, W79–H124 and W80–H125 formed"}, {"state": "saddle 2", "is": "a saddle", "energy_eV": -0.2, "lengths_Å": {"H125–C112": 1.6, "H124–H125": 2.14, "H124–W75": 2.05, "O111–W71": 2.15, "O111–W72": 2.4, "C112–W72": 2.23, "C112–W75": 2.18, "C112–W76": 2.93, "C113–W72": 2.44, "C113–W76": 2.55, "C114–W76": 2.19, "C115–W77": 2.46, "C116–W73": 2.58, "C116–W77": 2.47, "C117–W73": 2.25, "C118–W72": 2.44, "C118–W73": 2.64}, "angles_deg": {"H124–H125–C112": 121, "W72–C112–H125": 136, "W75–C112–H125": 54, "W76–C112–H125": 76}, "imaginary_wavenumber_per_cm": 940, "bonded_neighbours_Å": {"W71": "O111 2.15, 10 W at 2.59 to 3.23", "W72": "C112 2.23, C118 2.44, C113 2.44, O111 2.40, 10 W at 2.71 to 3.19", "W73": "C117 2.25, C116 2.58, C118 2.64, 10 W at 2.74 to 3.22", "W75": "H125 1.78, H124 2.05, C112 2.18, 10 W at 2.71 to 3.23", "W76": "C114 2.19, C113 2.55, C115 2.59, 10 W at 2.60 to 3.23", "W77": "C115 2.46, C116 2.47, 10 W at 2.68 to 3.22", "O111": "C112 1.35, W71 2.15, W72 2.40", "C112": "O111 1.35, C113 1.47, W75 2.18, W72 2.23", "C113": "C114 1.45, C118 1.45, C112 1.47, W72 2.44, W76 2.55", "C114": "H119 1.08, C115 1.45, C113 1.45, W76 2.19", "C115": "H120 1.08, C114 1.45, C116 1.45, W77 2.46, W76 2.59", "C116": "H121 1.08, C117 1.45, C115 1.45, W77 2.47, W73 2.58", "C117": "H122 1.08, C118 1.43, C116 1.45, W73 2.25", "C118": "H123 1.08, C117 1.43, C113 1.45, W72 2.44, W73 2.64", "H124": "W70 1.87, W79 2.03, W75 2.05", "H125": "W75 1.78"}, "bader_charges_e": {"W71": 0.34, "W72": 0.36, "W73": 0.27, "W75": 0.39, "W76": 0.32, "W77": 0.16, "O111": -1.15, "C112": 0.21, "C113": -0.16, "C114": -0.21, "C115": -0.21, "C116": -0.22, "C117": -0.2, "C118": -0.21, "H124": -0.46, "H125": -0.14}, "work_function_eV": 3.73, "dipole_e_Å": 1.07, "other_bonds_since_the_reactants": "W70–H124 and W79–H124 formed"}, {"state": "the path's end", "is": "a minimum", "energy_eV": -0.75, "lengths_Å": {"H125–C112": 1.13, "H124–H125": 2.41, "H124–W75": 2.1, "O111–W71": 2.16, "O111–W72": 2.32, "C112–W72": 2.28, "C112–W75": 2.43, "C112–W76": 3.06, "C113–W72": 2.43, "C113–W76": 2.61, "C114–W76": 2.21, "C115–W77": 2.47, "C116–W73": 2.59, "C116–W77": 2.45, "C117–W73": 2.23, "C118–W72": 2.43, "C118–W73": 2.64}, "bonded_neighbours_Å": {"W71": "O111 2.16, 10 W at 2.60 to 3.24", "W72": "C112 2.28, C118 2.43, C113 2.43, O111 2.32, 10 W at 2.74 to 3.20", "W73": "C117 2.23, C116 2.59, C118 2.64, 10 W at 2.73 to 3.22", "W75": "H124 2.10, C112 2.43, 10 W at 2.64 to 3.20", "W76": "C114 2.21, C115 2.57, C113 2.61, 10 W at 2.60 to 3.22", "W77": "C116 2.45, C115 2.47, 10 W at 2.69 to 3.21", "O111": "C112 1.37, W71 2.16, W72 2.32", "C112": "H125 1.13, O111 1.37, C113 1.46, W72 2.28, W75 2.43", "C113": "C118 1.44, C114 1.45, C112 1.46, W72 2.43, W76 2.61", "C114": "H119 1.08, C113 1.45, C115 1.45, W76 2.21", "C115": "H120 1.08, C116 1.45, C114 1.45, W77 2.47, W76 2.57", "C116": "H121 1.08, C117 1.45, C115 1.45, W77 2.45, W73 2.59", "C117": "H122 1.08, C118 1.44, C116 1.45, W73 2.23", "C118": "H123 1.08, C117 1.44, C113 1.44, W72 2.43, W73 2.64", "H124": "W70 1.87, W79 2.02, W75 2.10", "H125": "C112 1.13"}, "bader_charges_e": {"W71": 0.33, "W72": 0.4, "W73": 0.28, "W75": 0.19, "W76": 0.31, "W77": 0.17, "O111": -1.15, "C112": 0.27, "C113": -0.15, "C114": -0.22, "C115": -0.21, "C116": -0.23, "C117": -0.2, "C118": -0.21, "H124": -0.48, "H125": 0.01}, "work_function_eV": 3.69, "dipole_e_Å": 1.11, "other_bonds_since_the_reactants": "W70–H124, W76–C115 and W79–H124 formed"}, {"state": "the surface after the step", "is": "a minimum", "lengths_Å": {"H124–W75": 2.02}, "bonded_neighbours_Å": {"W71": "10 W at 2.61 to 3.20", "W72": "10 W at 2.68 to 3.13", "W73": "10 W at 2.67 to 3.18", "W75": "H124 2.02, 10 W at 2.66 to 3.24", "W76": "10 W at 2.65 to 3.18", "W77": "10 W at 2.66 to 3.15", "H124": "W70 1.88, W75 2.02, W79 2.09"}, "bader_charges_e": {"W71": 0.01, "W72": -0.05, "W73": -0.09, "W75": 0.05, "W76": -0.08, "W77": -0.05, "H124": -0.49}, "work_function_eV": 4.11, "dipole_e_Å": 0.76, "other_bonds_since_the_reactants": "W70–H124 and W79–H124 formed"}, {"state": "the leaving gas", "is": "a molecule of C₇H₆O", "lengths_Å": {"H125–C112": 1.11}, "bonded_neighbours_Å": {"O111": "C112 1.21", "C112": "H125 1.11, O111 1.21, C113 1.47", "C113": "C118 1.39, C114 1.40, C112 1.47", "C114": "H119 1.08, C115 1.38, C113 1.40", "C115": "H120 1.08, C114 1.38, C116 1.39", "C116": "H121 1.08, C117 1.39, C115 1.39", "C117": "H122 1.08, C118 1.39, C116 1.39", "C118": "H123 1.09, C117 1.39, C113 1.39", "H125": "C112 1.11"}, "bader_charges_e": {"O111": -1.16, "C112": 1.07, "C113": -0.03, "C114": 0.0, "C115": 0.0, "C116": -0.01, "C117": 0.0, "C118": -0.02, "H125": 0.0}, "homo_lumo_gap_eV": {"r²SCAN+rVV10": 3.5}}], "vibrations_at_its_top": {"method": "r²SCAN+rVV10, harmonic, with imaginary wavenumbers written as negative", "moving_atoms": "C7H7OW", "zero_point_energy_less_the_reactants_eV": 0.1, "wavenumbers_per_cm": [3642, 3187, 3178, 3151, 3142, 3137, 1406, 1398, 1381, 1352, 1316, 1245, 1215, 1140, 1101, 1032, 990, 977, 904, 864, 844, 828, 798, 788, 716, 711, 631, 618, 594, 576, 543, 521, 495, 470, 430, 388, 361, 325, 304, 276, 240, 223, 145, 143, 128, 119, 106, -581]}, "positions_Å": {"saddle 1": "W71 1.85 9.27 12.63; W72 1.71 12.05 12.73; W73 1.55 14.75 12.78; W75 4.49 10.36 12.77; W76 4.37 13.16 12.69; W77 4.06 15.85 12.70; O111 1.81 10.49 14.36; C112 3.04 11.11 14.23; C113 3.02 12.48 14.72; C114 4.28 13.17 14.89; C115 4.26 14.61 14.84; C116 3.01 15.34 14.84; C117 1.75 14.63 15.01; C118 1.75 13.20 14.85; H119 5.09 12.65 15.38; H120 5.14 15.12 15.21; H121 3.03 16.36 15.20; H122 0.98 15.10 15.60; H123 0.89 12.66 15.23; H124 5.27 9.40 14.63; H125 4.92 9.97 15.05", "the surface after the step": "W70 4.63 7.65 12.72; W71 1.91 9.33 12.59; W72 1.77 12.04 12.63; W73 1.55 14.75 12.62; W75 4.43 10.42 12.63; W76 4.28 13.12 12.63; W77 4.07 15.82 12.64; W79 7.18 8.69 12.63; H124 5.43 9.04 13.72"}}, {"sort": "the group's replacement by the co-reactant", "equation": "C₇H₅O* + H₂ → benzaldehyde + H* (path 2 of 2)", "reacting_bonds": {"where_the_path's_search_began": "at a W atom bonded to one C and ten W, for the second molecule that was tried", "bonds_to_form": ["H125–C86"], "bonds_to_break": ["H124–H125"], "pairs_that_the_search_drew_together": ["H124–W78"], "bonds_free_to_break_or_stay": ["O85–W66", "C86–W66", "C86–W78", "C86–W83", "C87–W83", "C88–W67", "C88–W83", "C88–W84", "C89–W84", "C90–W80", "C90–W84", "C91–W80", "C92–W79", "C92–W83"]}, "outcome": "Two saddles were found on the path.", "values": [{"quantity": "barrier, from the bound molecule to the highest saddle", "eV": {"r²SCAN+rVV10": 0.58, "optB88-vdW": 0.66, "rev-vdW-DF2": 0.62, "RPBE": 0.78}, "agreement": "The slab's 3 methods with dispersion span 0.08 eV, or 14% of r²SCAN+rVV10's value."}, {"quantity": "energy of the highest saddle, from the reactants apart", "eV": {"r²SCAN+rVV10": 0.46, "optB88-vdW": 0.66, "rev-vdW-DF2": 0.58, "RPBE": 0.9}, "agreement": "The slab's 3 methods with dispersion agree on the sign, and span 0.20 eV, or 43% of r²SCAN+rVV10's value. RPBE, without dispersion, has the same sign as r²SCAN+rVV10."}, {"quantity": "largest rise to a saddle on the path itself, between the two states that give it in r²SCAN+rVV10", "definition": "The energy of saddle 2 less that of intermediate 1. It's the path's largest rise from a minimum to a later saddle.", "eV": {"r²SCAN+rVV10": 0.94, "optB88-vdW": 0.9, "rev-vdW-DF2": 0.87, "RPBE": 0.86}, "agreement": "The slab's 3 methods with dispersion span 0.07 eV, or 7% of r²SCAN+rVV10's value."}, {"quantity": "reaction energy with all the products on the surface, from the reactants apart", "eV": {"r²SCAN+rVV10": -1.2, "optB88-vdW": -0.79, "rev-vdW-DF2": -0.92, "RPBE": -0.63}, "agreement": "The slab's 3 methods with dispersion agree on the sign, and span 0.41 eV, or 34% of r²SCAN+rVV10's value. RPBE, without dispersion, has the same sign as r²SCAN+rVV10."}, {"quantity": "reaction energy with the by-product in the gas, from the reactants apart", "eV": {"r²SCAN+rVV10": 3.59, "optB88-vdW": 3.14, "rev-vdW-DF2": 3.33, "RPBE": 1.21}, "agreement": "The slab's 3 methods with dispersion agree on the sign, and span 0.45 eV, or 13% of r²SCAN+rVV10's value. RPBE, without dispersion, has the same sign as r²SCAN+rVV10."}, {"quantity": "desorption energy of the by-product, which includes the surface's relaxation afterwards, with no barrier searched for", "eV": {"r²SCAN+rVV10": 4.79, "optB88-vdW": 3.94, "rev-vdW-DF2": 4.25, "RPBE": 1.84}, "agreement": "The slab's 3 methods with dispersion agree on the sign, and span 0.85 eV, or 18% of r²SCAN+rVV10's value. RPBE, without dispersion, has the same sign as r²SCAN+rVV10."}], "states": [{"state": "saddle 1", "is": "a saddle", "energy_eV": 0.46, "lengths_Å": {"H125–C86": 2.3, "H124–H125": 0.77, "H124–W78": 2.39, "O85–W66": 2.0, "C86–W66": 2.45, "C86–W78": 2.15, "C86–W83": 2.3, "C87–W83": 2.15, "C88–W67": 2.76, "C88–W83": 2.41, "C88–W84": 2.63, "C89–W84": 2.2, "C90–W80": 2.58, "C90–W84": 2.62, "C91–W80": 2.28, "C92–W79": 2.4, "C92–W83": 2.41}, "angles_deg": {"H124–H125–C86": 101, "W66–C86–H125": 107, "W78–C86–H125": 67, "W83–C86–H125": 138}, "imaginary_wavenumber_per_cm": 600, "bonded_neighbours_Å": {"W66": "O85 2.00, C86 2.45, 10 W at 2.67 to 3.20", "W67": "10 W at 2.60 to 3.16", "W78": "C86 2.15, 10 W at 2.66 to 3.23", "W79": "C92 2.40, 10 W at 2.66 to 3.17", "W80": "C91 2.28, C90 2.58, 10 W at 2.69 to 3.18", "W83": "C87 2.15, C86 2.30, C88 2.41, C92 2.41, 10 W at 2.68 to 3.14", "W84": "C89 2.20, C90 2.62, C88 2.63, 10 W at 2.71 to 3.22", "O85": "C86 1.38, W66 2.00", "C86": "O85 1.38, C87 1.47, W78 2.15, W83 2.30, W66 2.45", "C87": "C88 1.46, C92 1.46, C86 1.47, W83 2.15", "C88": "H93 1.10, C87 1.46, C89 1.47, W83 2.41, W84 2.63", "C89": "H94 1.08, C90 1.45, C88 1.47, W84 2.20", "C90": "H95 1.08, C91 1.43, C89 1.45, W80 2.58, W84 2.62", "C91": "H96 1.08, C90 1.43, C92 1.47, W80 2.28", "C92": "H97 1.11, C87 1.46, C91 1.47, W79 2.40, W83 2.41", "H124": "H125 0.77", "H125": "H124 0.77"}, "bader_charges_e": {"W66": 0.52, "W67": 0.1, "W78": 0.39, "W79": 0.14, "W80": 0.31, "W83": 0.41, "W84": 0.36, "O85": -1.12, "C86": 0.04, "C87": -0.17, "C88": -0.25, "C89": -0.21, "C90": -0.17, "C91": -0.2, "C92": -0.31, "H124": -0.03, "H125": -0.02}, "work_function_eV": 3.74, "dipole_e_Å": 1.07, "other_bonds_since_the_reactants": "W76–C115 formed, and W76–C112 parted"}, {"state": "the path's end", "is": "a minimum", "energy_eV": -1.2, "lengths_Å": {"H125–C86": 1.13, "H124–H125": 2.28, "H124–W78": 2.03, "O85–W66": 2.02, "C86–W66": 2.52, "C86–W78": 2.39, "C86–W83": 2.37, "C87–W83": 2.15, "C88–W67": 2.78, "C88–W83": 2.41, "C88–W84": 2.66, "C89–W84": 2.2, "C90–W80": 2.56, "C90–W84": 2.61, "C91–W80": 2.28, "C92–W79": 2.43, "C92–W83": 2.39}, "bonded_neighbours_Å": {"W66": "O85 2.02, C86 2.52, 10 W at 2.66 to 3.23", "W67": "10 W at 2.59 to 3.15", "W78": "H124 2.03, C86 2.39, 10 W at 2.65 to 3.17", "W79": "C92 2.43, 10 W at 2.66 to 3.18", "W80": "C91 2.28, C90 2.56, 10 W at 2.70 to 3.18", "W83": "C87 2.15, C86 2.37, C92 2.39, C88 2.41, 10 W at 2.72 to 3.14", "W84": "C89 2.20, C90 2.61, C88 2.66, 10 W at 2.71 to 3.20", "O85": "C86 1.37, W66 2.02", "C86": "H125 1.13, O85 1.37, C87 1.48, W83 2.37, W78 2.39, W66 2.52", "C87": "C88 1.44, C92 1.46, C86 1.48, W83 2.15", "C88": "H93 1.10, C87 1.44, C89 1.47, W83 2.41, W84 2.66", "C89": "H94 1.08, C90 1.45, C88 1.47, W84 2.20", "C90": "H95 1.08, C91 1.43, C89 1.45, W80 2.56, W84 2.61", "C91": "H96 1.08, C90 1.43, C92 1.47, W80 2.28", "C92": "H97 1.11, C87 1.46, C91 1.47, W83 2.39, W79 2.43", "H124": "W77 1.89, W82 2.01, W78 2.03", "H125": "C86 1.13"}, "bader_charges_e": {"W66": 0.51, "W67": 0.09, "W78": 0.24, "W79": 0.15, "W80": 0.3, "W83": 0.38, "W84": 0.36, "O85": -1.12, "C86": 0.25, "C87": -0.17, "C88": -0.23, "C89": -0.21, "C90": -0.18, "C91": -0.2, "C92": -0.31, "H124": -0.47, "H125": 0.0}, "work_function_eV": 3.67, "dipole_e_Å": 1.13, "other_bonds_since_the_reactants": "W76–C115, W77–H124 and W82–H124 formed"}, {"state": "the surface after the step", "is": "a minimum", "lengths_Å": {"H124–W78": 2.02}, "bonded_neighbours_Å": {"W66": "10 W at 2.64 to 3.14", "W67": "10 W at 2.62 to 3.14", "W78": "H124 2.02, 10 W at 2.68 to 3.18", "W79": "10 W at 2.66 to 3.15", "W80": "10 W at 2.64 to 3.15", "W83": "10 W at 2.68 to 3.14", "W84": "10 W at 2.62 to 3.14", "H124": "W77 1.90, W78 2.02, W82 2.04"}, "bader_charges_e": {"W66": -0.02, "W67": -0.03, "W78": 0.05, "W79": -0.06, "W80": -0.04, "W83": -0.09, "W84": -0.03, "H124": -0.48}, "work_function_eV": 3.92, "dipole_e_Å": 0.92, "other_bonds_since_the_reactants": "W65–C104, W77–H124 and W82–H124 formed"}]}], "rates": {"about": "Rates are by transition-state theory, from each named method's energies on r²SCAN+rVV10's structures, with a value for each temperature. The spread is the range of the methods' logarithms. rev-vdW-DF2 and optB88-vdW are close kin, so their agreement shows little. Gases are ideal, with their translation, rigid rotation, symmetry number and spin. Calculated vibrations are r²SCAN+rVV10's harmonic ones, of the whole molecule and of the surface's light atoms that it engages. A small imaginary one counts as real, and any under 50 cm⁻¹ is raised to that. Estimated vibrations come from a rule of ours, which turns a gas's rigid motions into soft vibrations and is fitted to calculated ones, so their prefactors are only typical ones. On 919 calculated states, most of them outside that fit, it misses the free energy's thermal part by 12% on average (about 13-fold in a rate at 280 °C), and by far more with bulky ligands, so it's shifted to match a like calculated state where there is one. Every site is taken to cover 0.2 nm², to match the calculated one, to ignore its neighbours and to trap each molecule that strikes it while it's empty. Desorption follows from that by detailed balance. “At once” marks a constant over kT/h, about 10¹³ s⁻¹, where this theory fails and no spread is given. A reaction's rate is how fast an unreacted site is converted for good, if that were its only reaction. A layer's group that leaves as a molecule counts as lost only once it's in the gas. The rate includes the wait for a molecule, so it can't exceed the collisions, and methods that all reach that limit may still differ on the barrier. Tunnelling, other conformers and a weakly bound molecule's free gliding are left out, so the spread isn't the whole error. These are single steps on an ideal face, and not rates of growth.", "celsius": [150, 250, 350, 450], "gas_pressure_Pa": 10, "log10_collisions_with_a_site_per_second": [5.3, 5.2, 5.2, 5.1], "the_whole_molecule": {"vibrations": "calculated", "entropy_of_adsorption_J_per_mol_K_at_250_C_and_1_bar": -75, "desorption": {"log10_prefactor_per_second_at_250_C": 12.9, "arrhenius_activation_energy_eV_at_250_C": {"r²SCAN+rVV10": 0.03}, "log10_rate_constant_per_second": {"r²SCAN+rVV10": [12.5, 12.6, 12.6, 12.6], "rev-vdW-DF2": ["at once", "at once", "at once", "at once"], "optB88-vdW": ["at once", "at once", "at once", "at once"]}}, "log10_share_of_sites_taken_if_it_did_not_react": {"r²SCAN+rVV10": [-7.2, -7.4, -7.5, -7.5], "rev-vdW-DF2": [-8.2, -8.2, -8.1, -8.1], "optB88-vdW": [-8.7, -8.6, -8.5, -8.4], "spread": [1.5, 1.2, 1.0, 0.9]}}, "reactions": [{"equation": "C₇H₅O* + H₂ → benzaldehyde + H* (path 1 of 2)", "note": "Its path passes through a minimum at -1.29 eV in r²SCAN+rVV10, and its rate includes the wait there, with another state's vibrations standing in for that minimum's.", "vibrations": "calculated", "over_its_transition_state_from_the_bound_molecule": {"log10_prefactor_per_second_at_250_C": 10.9, "arrhenius_activation_energy_eV_at_250_C": {"r²SCAN+rVV10": 0.67, "rev-vdW-DF2": 0.69, "optB88-vdW": 0.75}, "log10_rate_constant_per_second": {"r²SCAN+rVV10": [2.8, 4.4, 5.4, 6.2], "rev-vdW-DF2": [2.6, 4.2, 5.2, 6.0], "optB88-vdW": [1.9, 3.6, 4.8, 5.6], "spread": [0.9, 0.8, 0.6, 0.6]}}, "log10_reverse_rate_constant_per_second": {"r²SCAN+rVV10": [-1.5, 1.4, 3.4, 4.8], "rev-vdW-DF2": [0.2, 2.8, 4.5, 5.8], "optB88-vdW": [0.4, 3.0, 4.7, 6.0], "spread": [1.9, 1.6, 1.3, 1.2]}, "desorption_of_its_by_product": {"log10_prefactor_per_second_at_250_C": 19.8, "arrhenius_activation_energy_eV_at_250_C": {"r²SCAN+rVV10": 3.86, "rev-vdW-DF2": 3.41, "optB88-vdW": 3.14}, "log10_rate_constant_per_second": {"r²SCAN+rVV10": [-26.2, -17.4, -11.5, -7.2], "rev-vdW-DF2": [-20.9, -13.1, -7.8, -4.1], "optB88-vdW": [-17.7, -10.5, -5.6, -2.2], "spread": [8.5, 6.9, 5.9, 5.0]}}, "log10_chance_that_a_colliding_molecule_reacts_before_it_leaves": {"r²SCAN+rVV10": [-34.4, -27.1, -22.1, -18.5], "rev-vdW-DF2": [-32.0, -25.1, -20.4, -17.1], "optB88-vdW": [-30.2, -23.6, -19.2, -16.1], "spread": [4.2, 3.5, 2.9, 2.4]}, "log10_rate_per_site_per_second_if_it_were_the_only_reaction": {"r²SCAN+rVV10": [-34.0, -23.6, -17.1, -13.4], "rev-vdW-DF2": [-27.9, -19.9, -15.3, -12.0], "optB88-vdW": [-25.0, -18.4, -14.1, -10.9], "spread": [9.0, 5.2, 3.0, 2.5]}}, {"equation": "C₇H₅O* + H₂ → benzaldehyde + H* (path 2 of 2)", "note": "Its path passes through a minimum at -1.61 eV in r²SCAN+rVV10, and its rate includes the wait there, with another state's vibrations standing in for that minimum's.", "vibrations": "calculated and estimated", "over_its_transition_state_from_the_bound_molecule": {"log10_prefactor_per_second_at_250_C": 10.9, "log10_rate_constant_per_second": {"r²SCAN+rVV10": [4.0, 5.3, 6.2, 6.8], "rev-vdW-DF2": [3.5, 4.9, 5.9, 6.6], "optB88-vdW": [3.0, 4.5, 5.6, 6.3], "spread": [1.0, 0.8, 0.6, 0.5]}}, "log10_rate_per_site_per_second_if_it_were_the_only_reaction": {"r²SCAN+rVV10": [-44.0, -31.7, -23.5, -17.7], "rev-vdW-DF2": [-37.2, -26.2, -19.3, -15.3], "optB88-vdW": [-33.2, -23.2, -17.6, -14.0], "spread": [10.8, 8.5, 5.9, 3.7]}}]}, "notes_on_the_results": {"doubts": ["The layer is crowded, in that its weakest molecule gains 0.3 eV less than a lone one in r²SCAN+rVV10. Any one molecule's loss can relieve that, so a fast loss may only thin the layer."]}, "run_times": ["r²SCAN+rVV10 relaxation, with the learned potential PET-MAD choosing the steps, 10 runs (111 to 125 atoms): 141 to 683 s each on 16 vCPUs (AMD EPYC, Intel Xeon).", "r²SCAN+rVV10 single point, with a search for lower electronic states, 20 runs (111 to 125 atoms): 672 to 3,240 s each on 16 vCPUs (AMD EPYC, Intel Xeon).", "r²SCAN+rVV10 relaxation of a molecule in the DFT code, with the learned potential PET-MAD choosing the steps, 3 runs (2 to 14 atoms): 13 to 49 s each on 8 vCPUs (AMD EPYC, Intel Xeon).", "r²SCAN+rVV10 single point of a molecule in the DFT code, with a search for lower electronic states, 3 runs (2 to 14 atoms): 18 to 90 s each on 8 vCPUs (AMD EPYC, Intel Xeon).", "search for the step's paths with the learned potential PET-MAD and D3(BJ) (125 atoms): 3,133 s on 32 vCPUs (AMD EPYC).", "r²SCAN+rVV10 search for saddles and their ends in the DFT code, with the learned potential PET-MAD choosing the steps, 6 runs (125 atoms): 1,763 to 12,426 s each on 16 vCPUs (AMD EPYC, Intel Xeon).", "anneals by molecular dynamics, and relaxations with a learned potential, and not DFT, 2 runs (111 atoms): 58 to 89 s each on one shared H100.", "rev-vdW-DF2 single point of a molecule in the DFT code, with a search for lower electronic states, 3 runs (2 to 14 atoms): 10 to 31 s each on 8 vCPUs (AMD EPYC, Intel Xeon).", "optB88-vdW single point of a molecule in the DFT code, with a search for lower electronic states, 3 runs (2 to 14 atoms): 10 to 37 s each on 8 vCPUs (AMD EPYC, Intel Xeon).", "RPBE single point of a molecule in the DFT code, with a search for lower electronic states, 3 runs (2 to 14 atoms): 6 to 17 s each on 8 vCPUs (AMD EPYC, Intel Xeon).", "rev-vdW-DF2 single point, with a search for lower electronic states (123 atoms): 1,268 s on 16 vCPUs (Intel Xeon).", "optB88-vdW single point, with a search for lower electronic states (123 atoms): 1,572 s on 16 vCPUs (Intel Xeon).", "RPBE single point, with a search for lower electronic states (123 atoms): 932 s on 16 vCPUs (Intel Xeon).", "rev-vdW-DF2 single points on 6 structures in the DFT code, with a search for lower electronic states, 2 runs (125 atoms): 2,326 to 7,485 s each on 16 vCPUs (AMD EPYC, Intel Xeon).", "optB88-vdW single points on 6 structures in the DFT code, with a search for lower electronic states, 2 runs (125 atoms): 3,012 to 7,541 s each on 16 vCPUs (AMD EPYC, Intel Xeon).", "RPBE single points on 6 structures in the DFT code, with a search for lower electronic states, 2 runs (125 atoms): 3,019 to 7,110 s each on 16 vCPUs (Intel Xeon).", "r²SCAN+rVV10 force constants by finite differences in the DFT code, 8 runs (111 to 125 atoms): 248 to 7,055 s each on 16 vCPUs (AMD EPYC, Intel Xeon).", "r²SCAN+rVV10 force constants by finite differences in the DFT code, 2 runs (2 to 14 atoms): 25 to 622 s each on 8 vCPUs (AMD EPYC, Intel Xeon)."]}